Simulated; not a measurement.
{"formula": "Sc3GeS2", "space_group": "Immm", "property": "shifts of the vibrations at Γ with pressure", "method": {"name": "harmonic modes at Γ, from force constants by perturbation theory in r²SCAN, in cells with 2% less and more volume, with the shape and atoms relaxed", "program": "The DFT code, with our own scripts for the modes and their slopes", "known_error": "In our only test on a metal, Sb, the slope was nearly twice the measured one, while in 14 insulators without moments, half of 62 measured slopes, all under 10 cm⁻¹ per GPa, were met within 0.4."}, "notes": ["A Grüneisen parameter is −d ln ν/d ln V, and a slope is that times the frequency over the bulk modulus, both at zero pressure and 0 K.", "In our tests, two codes' Grüneisen parameters differed by up to 0.15 for lines above 170 cm⁻¹, and mostly by up to 0.4 for those from 90 to 150, and none under 90 was compared. For a line near 90 cm⁻¹ that pressure softens fast, they were −5.9 and −4.4.", "In our tests on 20 non-magnetic metals in r²SCAN, 1.5 times the k-points along each axis changed the highest line's Grüneisen parameter by 3% or less in 18, and by 10 and 14% in the other two.", "The k-points can move a metal's low modes far: in our tests a denser mesh raised one by half in one metal, and made a large imaginary one real in another."], "caution": "Some of these results are doubtful; see the notes after them.", "values": {"highest_mode_slope_cm-1_per_GPa": 6.8, "highest_mode_gruneisen_parameter": 2.16, "least_gruneisen_parameter_of_modes_from_50_cm-1": 0.3, "modes": [{"frequency_cm-1": 136, "symmetry": "B2u", "allowed_in": "infrared", "gruneisen_parameter": 0.3, "slope_cm-1_per_GPa": 0.4, "kinetic_energy_and_motion": "Sc 57%, Ge 33%"}, {"frequency_cm-1": 159, "symmetry": "B3g", "allowed_in": "Raman", "gruneisen_parameter": 0.7, "slope_cm-1_per_GPa": 1.2, "kinetic_energy_and_motion": "Sc 78%, S 22%"}, {"frequency_cm-1": 163, "symmetry": "B3u", "allowed_in": "infrared", "gruneisen_parameter": 1.9, "slope_cm-1_per_GPa": 3.3, "kinetic_energy_and_motion": "Sc 75%, Ge 19%"}, {"frequency_cm-1": 193, "symmetry": "B1u", "allowed_in": "infrared", "gruneisen_parameter": 1.31, "slope_cm-1_per_GPa": 2.7, "kinetic_energy_and_motion": "Sc 68%, Ge 26%"}, {"frequency_cm-1": 193, "symmetry": "B2g", "allowed_in": "Raman", "gruneisen_parameter": 1.58, "slope_cm-1_per_GPa": 3.3, "kinetic_energy_and_motion": "Sc 94%; stretches Sc–Ge"}, {"frequency_cm-1": 223, "symmetry": "Ag", "allowed_in": "Raman", "gruneisen_parameter": 1.01, "slope_cm-1_per_GPa": 2.4, "kinetic_energy_and_motion": "Sc 82%, S 18%; stretches Sc–Ge"}, {"frequency_cm-1": 227, "symmetry": "B3u", "allowed_in": "infrared", "gruneisen_parameter": 1.63, "slope_cm-1_per_GPa": 4.0, "kinetic_energy_and_motion": "Ge 45%, Sc 28%, S 27%; stretches Sc–Ge and Sc–S"}, {"frequency_cm-1": 252, "symmetry": "B2g", "allowed_in": "Raman", "gruneisen_parameter": 2.32, "slope_cm-1_per_GPa": 6.2, "kinetic_energy_and_motion": "S 94%; stretches Sc–S"}, {"frequency_cm-1": 261, "symmetry": "B1u", "allowed_in": "infrared", "gruneisen_parameter": 1.45, "slope_cm-1_per_GPa": 4.0, "kinetic_energy_and_motion": "Ge 43%, Sc 40%, S 18%; stretches Sc–Ge"}, {"frequency_cm-1": 272, "symmetry": "B2u", "allowed_in": "infrared", "gruneisen_parameter": 2.3, "slope_cm-1_per_GPa": 6.7, "kinetic_energy_and_motion": "S 52%, Sc 35%; stretches Sc–S"}, {"frequency_cm-1": 282, "symmetry": "B3g", "allowed_in": "Raman", "gruneisen_parameter": 2.29, "slope_cm-1_per_GPa": 6.9, "kinetic_energy_and_motion": "S 78%, Sc 22%; stretches Sc–S"}, {"frequency_cm-1": 284, "symmetry": "B3u", "allowed_in": "infrared", "gruneisen_parameter": 2.2, "slope_cm-1_per_GPa": 6.7, "kinetic_energy_and_motion": "Sc 47%, S 45%; stretches Sc–S"}, {"frequency_cm-1": 290, "symmetry": "B2u", "allowed_in": "infrared", "gruneisen_parameter": 1.69, "slope_cm-1_per_GPa": 5.2, "kinetic_energy_and_motion": "Sc 59%, Ge 28%; stretches Sc–Ge"}, {"frequency_cm-1": 290, "symmetry": "Ag", "allowed_in": "Raman", "gruneisen_parameter": 2.01, "slope_cm-1_per_GPa": 6.2, "kinetic_energy_and_motion": "S 82%, Sc 18%; stretches Sc–S"}, {"frequency_cm-1": 293, "symmetry": "B1u", "allowed_in": "infrared", "gruneisen_parameter": 2.16, "slope_cm-1_per_GPa": 6.8, "kinetic_energy_and_motion": "S 52%, Sc 43%; stretches Sc–S"}], "bulk_modulus_GPa": 94, "percent_change_of_axes_for_1_percent_of_volume": {"a": 0.34, "b": 0.32, "c": 0.34}}, "structure": {"cell": {"a": 3.76, "b": 5.318, "c": 11.309}, "sites": [["Sc", "2a", 0, 0, 0], ["Sc", "4i", 0, 0, 0.3337], ["Ge", "2d", 0.5, 0, 0.5], ["S", "4j", 0.5, 0, 0.1669]], "relaxed_in": "r²SCAN", "starting_structure": "a calculated one, made by putting other elements into a structure from the Materials Project or the Crystallography Open Database and relaxing it with the learned potential PET-OMat"}, "ground_state": {"method": "r²SCAN", "program": "dft", "energy_above_hull_meV_per_atom": 0, "magnetic_order": "none"}, "notes_on_the_results": {"notes": ["If it's really a metal, free electrons largely hide the infrared lines.", "A separate calculation of its harmonic spectrum, by frozen waves, found no imaginary mode at its own wavevectors."]}, "run_times": {"this_property": ["r²SCAN relaxation in a fixed cell, 6 runs (6 atoms, 960 k-points): from 5 s (1 step) to 16 s (2 steps) on 16 vCPUs, summing to 75 s.", "r²SCAN DFPT Γ-point phonons with their ground state, 3 runs (6 atoms, 960 k-points): 4.9 to 8.1 min each on 16 vCPUs, summing to 20 min.", "Together these used 5.7 vCPU-hours."]}}